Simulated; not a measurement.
{"material": "amorphous SiO₂/largely crystalline HfO₂ with an oxide layer of 50% Ba and 50% P", "family": "dipole layers between amorphous silica and largely crystalline hafnia", "design": {"dopant": "P", "codopant": "Ba", "share": 50}, "added_cations_1e14_per_cm2": {"Ba": 3.63, "P": 3.63}, "method": "Learned potentials made this structure. NEP89 quenched the two films, and PET-MAD relaxed them, and then, with every mass set to 25 u, melted the middle of the stack at 5000 K, held it at 3200 K for 4.5 ps, cooled it to 1400 K in 9 ps and then to 100 K, and relaxed it. r²SCAN at 500 eV (PAW, Γ point, dipole correction) then relaxed it for up to 12 steps, towards 0.12 eV/Å. Atoms tagged 0 stayed where the potentials put them, and those tagged 2 moved as one body. The undoped stacks' and crystalline oxides' values were calculated beforehand in the DFT code, with the same PAW files. A threshold shift is the vacuum step of a blank, which is the same stack with a layer of HfO₂, less this stack's. In trials with P alone, no chain of bonds joined the silica to the hafnia in 3 of 16 cells. The shift of such a cell is that of two separate faces with the oxide between them, and not of a bonded gate stack.", "check_against_measurements": "This method missed its check: for six elements, differences between mean shifts were 0.32 V off, where 0.25 was allowed and predicting no change gives 0.44. That supports a large change's direction, and not its size. The other quantities are unchecked. No measured shift was compared for Ba. No measured shift was compared for P.", "limits": "There is no silicon channel, gate metal or fixed charge, and the layer was put at the interface by hand. The potentials have no explicit long-range electrostatics. PET-MAD's energies favour large dipoles more than r²SCAN's do, so it probably exaggerates differences between layers. The slab's free faces can set its gap. The melt's height is fixed by an assumed volume for each oxide, which the added thickness mostly repeats.", "note": "This is one small glass. Its step scatters from glass to glass by 0.6 to 1.2 V, depending on the layer, so only the mean of many is a prediction. A state's shares are as the DFT code divides it among the atoms, and another division would give other shares.", "zero_of_the_shifts": "The blank only adds HfO₂ to HfO₂, which should shift nothing, yet its vacuum step lies 0.26 ± 0.05 V from that of the stack with no layer, for an unknown cause. So the zero of these shifts is unsure by about that much, and those from the blank were mostly more negative than the measured ones.", "threshold_shift_of_all_cells_V": {"mean": -0.84, "standard_error": 0.082, "cells": 128, "mean_from_the_stack_with_no_layer": -0.575}, "r2SCAN": {"vacuum_step_hafnia_less_silica_eV": -1.103, "slab_gap_eV": 4.172, "highest_filled_state_shares": {"O": 0.9, "Si": 0.03, "Hf": 0.0, "Ba": 0.06, "P": 0.0}, "lowest_empty_state_shares": {"O": 0.38, "Si": 0.0, "Hf": 0.62, "Ba": 0.0, "P": 0.0}, "threshold_shift_V": 0.336, "largest_force_left_eV_per_angstrom": 1.845, "dopants": {"Ba": {"effective_coordination_number": 4.93, "oxygen_bond_angstrom": 2.654, "share_of_its_oxygens_on_Si": 0.35, "share_of_its_oxygens_on_Hf": 0.41}, "P": {"effective_coordination_number": 3.91, "oxygen_bond_angstrom": 1.538, "share_of_its_oxygens_on_Si": 0.07, "share_of_its_oxygens_on_Hf": 0.67}}, "Si_O_Si_bridges": 47, "oxygens_on_one_Si": 3, "O_O_bonds": 0}, "structure_from_the_learned_potentials": {"cell_angstrom": [10.5, 10.5, 30.0], "elements": "O Si Si O O Si Si O O Si O O O O O O Si Si O O O O O Si O O O O O Si O O Si Si Si O O O O O Si O Si O O Si O Si O O O O O O Si Si Si O Si O Si O O O O O Si Si Si O O O O O Hf O O O O O Hf O Hf O Hf O O O O Hf O O O O O Hf O Hf Hf O Hf O O Hf Hf O O O O Hf O O Hf O O Hf Hf O Hf Hf O Hf Hf O O O Hf O O O O Hf O Hf O O Hf Hf O O O O O O Ba O Ba O O O O O O P O P P Ba O O P O O O Ba O", "tags": "1000100101101101111100110000111110100111001011001001100111001011001001112222122121212212112222211222212112121122122112121111112121122112221111111111111111111111111111", "positions_angstrom": [[1.423, 2.297, 10.688], [0.858, 0.258, 6.518], [0.683, 7.931, 6.17], [0.767, 7.976, 7.8], [8.286, 2.796, 10.799], [5.648, 7.048, 6.424], [1.409, 3.101, 6.583], [4.09, 6.138, 12.379], [6.904, 7.275, 5.372], [2.485, 1.856, 11.834], [0.07, 9.249, 12.094], [8.52, 2.298, 8.045], [3.992, 1.744, 11.269], [6.288, 2.508, 12.26], [2.857, 6.079, 7.889], [5.81, 10.375, 11.713], [2.582, 6.624, 12.078], [5.612, 1.455, 11.257], [9.976, 7.069, 10.841], [1.912, 9.235, 10.171], [10.346, 3.455, 6.324], [1.143, 9.414, 5.636], [2.137, 0.32, 12.381], [9.568, 8.639, 10.958], [4.306, 6.373, 5.768], [8.108, 4.556, 6.824], [7.948, 8.412, 7.457], [8.141, 2.042, 5.572], [8.095, 8.989, 11.461], [7.543, 2.55, 9.384], [0.216, 4.61, 9.775], [2.338, 6.69, 10.467], [5.366, 6.165, 11.359], [8.178, 8.204, 5.836], [6.529, 9.088, 11.046], [1.36, 10.481, 8.04], [1.685, 6.778, 5.642], [2.224, 2.862, 13.085], [6.395, 9.259, 9.451], [2.366, 8.174, 12.59], [8.206, 0.493, 6.126], [6.148, 6.028, 7.572], [7.521, 3.78, 12.008], [6.993, 0.261, 7.22], [1.601, 5.522, 12.752], [1.654, 9.387, 11.764], [1.627, 2.932, 8.17], [8.802, 3.104, 6.649], [9.914, 9.344, 9.544], [5.395, 8.51, 7.154], [6.852, 3.969, 9.075], [8.804, 5.006, 11.621], [4.772, 6.077, 9.836], [9.749, 0.4, 6.64], [2.838, 5.842, 6.296], [1.446, 3.542, 9.646], [9.493, 5.586, 10.305], [6.351, 4.974, 11.672], [6.639, 9.308, 7.889], [1.596, 1.596, 5.95], [1.79, 4.266, 13.842], [2.412, 4.269, 6.01], [5.947, 7.674, 11.537], [6.288, 1.55, 9.747], [9.667, 7.594, 5.646], [8.064, 9.692, 5.131], [3.234, 5.797, 9.441], [0.899, 9.18, 8.891], [7.376, 5.182, 8.141], [8.492, 5.935, 9.058], [0.549, 4.359, 14.794], [2.868, 4.287, 9.881], [4.68, 6.532, 23.058], [4.35, 8.282, 24.869], [3.201, 10.032, 24.443], [7.158, 4.782, 24.822], [8.414, 5.172, 20.377], [9.603, 8.285, 24.866], [7.201, 10.035, 22.863], [9.506, 2.938, 19.528], [0.537, 1.282, 23.336], [6.377, 8.304, 21.201], [5.794, 4.781, 23.344], [5.682, 5.807, 18.941], [3.204, 3.032, 24.44], [1.906, 4.787, 24.819], [2.48, 2.283, 16.269], [7.207, 6.526, 22.861], [3.799, 2.367, 20.345], [7.352, 10.036, 20.731], [4.677, 3.032, 23.05], [4.676, 10.035, 23.058], [9.928, 6.536, 23.053], [1.905, 1.282, 24.809], [9.602, 4.787, 24.869], [0.442, 8.626, 18.6], [3.282, 7.834, 20.732], [8.457, 6.532, 24.446], [5.792, 1.284, 23.348], [9.6, 1.278, 24.864], [8.455, 3.033, 24.451], [4.73, 8.185, 17.798], [1.952, 3.036, 22.856], [1.957, 3.162, 20.725], [4.843, 4.198, 19.701], [7.207, 3.033, 22.865], [0.769, 4.737, 21.244], [9.928, 3.036, 23.061], [7.546, 7.527, 18.712], [10.055, 1.019, 19.709], [9.921, 10.032, 23.048], [7.161, 8.282, 24.815], [6.338, 6.718, 17.137], [1.952, 10.029, 22.856], [1.956, 6.532, 22.856], [7.912, 3.252, 20.719], [6.964, 6.509, 20.407], [4.346, 1.287, 24.869], [2.463, 9.572, 20.927], [3.204, 6.531, 24.444], [10.246, 0.932, 15.183], [5.144, 1.194, 19.186], [1.82, 6.483, 20.724], [7.034, 8.294, 16.183], [3.939, 9.965, 19.49], [4.256, 3.03, 17.908], [0.542, 4.786, 23.342], [0.817, 8.316, 21.199], [1.908, 8.284, 24.813], [2.627, 4.73, 17.074], [6.727, 10.44, 18.822], [8.455, 10.032, 24.445], [7.158, 1.286, 24.824], [8.018, 9.316, 17.486], [0.851, 6.753, 18.992], [4.348, 4.778, 24.863], [0.541, 8.286, 23.338], [5.79, 8.283, 23.344], [9.162, 9.567, 19.542], [5.846, 0.87, 21.098], [5.994, 4.72, 21.245], [8.522, 1.203, 21.04], [9.838, 8.548, 17.031], [0.882, 1.502, 21.215], [9.208, 5.943, 14.044], [7.892, 3.881, 13.583], [1.961, 10.446, 15.293], [3.23, 4.577, 14.648], [4.316, 0.186, 17.299], [7.622, 5.442, 16.44], [6.453, 2.855, 19.355], [1.251, 10.27, 19.505], [9.999, 0.82, 17.663], [2.762, 3.164, 17.42], [1.769, 3.031, 18.601], [3.312, 5.59, 15.838], [9.324, 1.308, 16.313], [9.87, 4.804, 17.731], [2.378, 9.034, 17.636], [3.119, 4.93, 20.317], [3.851, 9.375, 17.983], [8.936, 2.766, 16.439], [2.565, 6.841, 15.665], [4.802, 5.632, 16.164], [6.528, 3.195, 15.443], [7.993, 0.48, 16.256]]}, "structure_after_r2SCAN": {"cell_angstrom": [10.5, 10.5, 30.0], "elements": "O Si Si O O Si Si O O Si O O O O O O Si Si O O O O O Si O O O O O Si O O Si Si Si O O O O O Si O Si O O Si O Si O O O O O O Si Si Si O Si O Si O O O O O Si Si Si O O O O O Hf O O O O O Hf O Hf O Hf O O O O Hf O O O O O Hf O Hf Hf O Hf O O Hf Hf O O O O Hf O O Hf O O Hf Hf O Hf Hf O Hf Hf O O O Hf O O O O Hf O Hf O O Hf Hf O O O O O O Ba O Ba O O O O O O P O P P Ba O O P O O O Ba O", "tags": "1000100101101101111100110000111110100111001011001001100111001011001001112222122121212212112222211222212112121122122112121111112121122112221111111111111111111111111111", "positions_angstrom": [[1.487, 2.273, 10.66], [0.858, 0.258, 6.518], [0.683, 7.931, 6.17], [0.767, 7.976, 7.8], [8.395, 2.872, 10.763], [5.648, 7.048, 6.424], [1.409, 3.101, 6.583], [4.236, 6.193, 12.41], [6.904, 7.275, 5.372], [2.633, 1.831, 11.723], [0.156, 9.248, 12.089], [8.52, 2.298, 8.045], [4.129, 1.734, 11.137], [6.447, 2.4, 12.272], [2.857, 6.079, 7.889], [5.833, 10.31, 11.747], [2.72, 6.621, 12.114], [5.729, 1.411, 11.252], [10.016, 7.101, 10.79], [1.943, 9.154, 10.142], [10.346, 3.455, 6.324], [1.143, 9.414, 5.636], [2.319, 0.296, 12.248], [9.629, 8.67, 10.965], [4.306, 6.373, 5.768], [8.108, 4.556, 6.824], [7.948, 8.412, 7.457], [8.141, 2.042, 5.572], [8.167, 9.078, 11.461], [7.6, 2.576, 9.392], [0.253, 4.617, 9.82], [2.41, 6.616, 10.522], [5.484, 6.114, 11.366], [8.178, 8.204, 5.836], [6.607, 9.059, 11.038], [1.36, 10.481, 8.04], [1.685, 6.778, 5.642], [2.526, 2.891, 12.938], [6.407, 9.245, 9.456], [2.51, 8.19, 12.57], [8.206, 0.493, 6.126], [6.148, 6.028, 7.572], [7.649, 3.754, 12.03], [6.993, 0.261, 7.22], [1.821, 5.566, 12.952], [1.724, 9.378, 11.74], [1.627, 2.932, 8.17], [8.802, 3.104, 6.649], [9.932, 9.398, 9.554], [5.395, 8.51, 7.154], [6.852, 3.969, 9.075], [8.857, 5.073, 11.675], [4.831, 6.026, 9.864], [9.749, 0.4, 6.64], [2.838, 5.842, 6.296], [1.475, 3.542, 9.644], [9.52, 5.605, 10.32], [6.417, 4.894, 11.736], [6.639, 9.308, 7.889], [1.596, 1.596, 5.95], [2.163, 4.176, 13.86], [2.412, 4.269, 6.01], [6.122, 7.606, 11.516], [6.44, 1.488, 9.77], [9.667, 7.594, 5.646], [8.064, 9.692, 5.131], [3.289, 5.771, 9.437], [0.899, 9.18, 8.891], [7.376, 5.182, 8.141], [8.499, 5.911, 9.074], [0.968, 4.025, 14.86], [2.915, 4.258, 9.846], [6.157, 5.231, 22.868], [5.827, 6.98, 24.679], [4.679, 8.731, 24.253], [8.636, 3.481, 24.633], [9.763, 3.899, 20.082], [11.08, 6.984, 24.676], [8.679, 8.734, 22.673], [10.904, 1.638, 19.314], [2.015, -0.019, 23.146], [7.796, 7.042, 21.042], [7.272, 3.48, 23.154], [6.796, 4.797, 18.95], [4.682, 1.731, 24.25], [3.384, 3.486, 24.629], [3.896, 1.495, 15.911], [8.685, 5.225, 22.671], [5.21, 1.197, 20.113], [8.808, 8.735, 20.532], [6.155, 1.731, 22.86], [6.153, 8.734, 22.868], [11.406, 5.235, 22.863], [3.382, -0.019, 24.619], [11.08, 3.486, 24.679], [1.991, 7.293, 17.834], [4.545, 6.616, 20.327], [9.935, 5.231, 24.256], [7.27, -0.017, 23.158], [11.078, -0.023, 24.674], [9.933, 1.732, 24.261], [5.85, 7.305, 17.481], [3.429, 1.735, 22.667], [3.308, 1.884, 20.509], [6.158, 3.023, 19.553], [8.685, 1.732, 22.675], [2.122, 3.438, 21.051], [11.405, 1.735, 22.871], [8.76, 6.306, 18.53], [11.435, -0.333, 19.412], [11.399, 8.731, 22.858], [8.638, 6.981, 24.625], [7.28, 5.657, 17.109], [3.429, 8.728, 22.666], [3.434, 5.231, 22.666], [9.328, 1.973, 20.485], [8.315, 5.257, 20.241], [5.824, -0.014, 24.679], [3.692, 8.318, 20.64], [4.682, 5.23, 24.254], [11.509, -0.204, 14.909], [6.607, -0.0, 19.108], [3.081, 5.261, 20.475], [8.207, 7.067, 16.039], [5.07, 8.999, 19.166], [5.52, 2.318, 17.63], [2.02, 3.485, 23.152], [2.159, 7.017, 21.098], [3.386, 6.983, 24.623], [3.505, 3.704, 17.029], [8.07, 9.165, 18.675], [9.933, 8.73, 24.255], [8.636, -0.015, 24.634], [9.323, 8.069, 17.304], [2.107, 5.608, 18.77], [5.826, 3.477, 24.674], [2.019, 6.985, 23.148], [7.268, 6.982, 23.154], [10.451, 8.3, 19.219], [7.304, -0.376, 20.957], [7.423, 3.434, 21.057], [9.961, -0.096, 20.815], [11.0, 7.218, 16.636], [2.384, 0.085, 20.915], [9.572, 5.662, 14.21], [8.166, 3.674, 13.555], [3.411, 9.842, 14.729], [3.63, 4.411, 14.607], [5.862, -0.64, 17.113], [8.389, 4.198, 16.446], [7.821, 1.661, 19.112], [2.465, 8.739, 19.152], [11.272, -0.427, 17.377], [4.038, 2.198, 17.216], [3.157, 1.718, 18.371], [3.965, 4.904, 16.03], [10.558, 0.06, 16.044], [10.93, 3.65, 17.482], [3.722, 8.522, 17.016], [4.417, 3.679, 20.143], [5.132, 8.598, 17.608], [10.077, 1.492, 16.181], [3.084, 6.076, 16.438], [5.476, 4.986, 16.101], [7.611, 2.063, 15.232], [9.29, -0.842, 15.965]]}, "run_times": ["melt and quench of 2 cells with the learned potential PET-MAD, 64 runs (166 atoms): 2,567 to 7,205 s each on 4 vCPUs (AMD EPYC, Intel Xeon).", "r²SCAN relaxation, 128 runs (166 atoms): 124 to 1,775 s each on 16 vCPUs (AMD EPYC, Intel Xeon).", "HSE06 single point, 4 runs (166 atoms): 391 to 830 s each on 16 vCPUs (AMD EPYC)."]}